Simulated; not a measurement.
{"formula": "Sr2Pt4Sn3Bi", "space_group": "P-4m2", "property": "relaxed structure and formation energy", "method": {"name": "r²SCAN", "program": "dft", "known_error": "On alloys and other crystals with few anions or none in our tests, it missed measured formation enthalpies by 0.05 eV per atom and volumes by 1.5% on average. Its competing phases and elements may have used any of our builds. Put on one zero, their energies agreed within 0.13 meV per atom in nine of ten, but about one magnetic run in fifty ended in another state."}, "notes": ["A learned potential took the relaxation's first steps, and DFT finished it. No distortion of lower symmetry was looked for, except any that an order of spins or orbitals brings, so the crystal may be unstable against one.", "The values with spin–orbit coupling rest on a further run, with no atom moved. All the others leave it out. In our tests on four compounds of Pb, formation energies lay 0.12 eV per atom below measured enthalpies on average without the coupling, and 0.03 below with it.", "The hull is built from a list of measured and predicted phases of these elements, in the same method. Most of those were relaxed by a learned potential and then loosely by DFT, which in a few left the potential's cell as it was.", "In our tests the cohesive energies of 22 transition metals missed by 0.4 eV per atom on average, and a compound carries its elements' errors in proportion.", "Without spin–orbit coupling, which lowers free atoms of Tl, Pb, Bi and Po, the cohesive energy is too high.", "The states at the Fermi level are averaged over about 0.1 eV.", "A label such as Pt1 counts that element's sites, in the structure's order.", "The formation energy is relative to fcc Sr (ferromagnetic in r²SCAN, unlike the real metal; the moments lower that metal by about 8 meV per Sr atom), fcc Pt, grey Sn and rhombohedral Bi.", "Our list of phases has no other structure of this formula, so none was compared.", "r²SCAN puts grey tin, the reference for Sn, about 0.1 eV per atom too far below white tin, the metal (against the real difference in Mehl et al., arXiv:2010.07168). So a metal's formation energy can be about 0.1 eV too high for each Sn atom, as our fit to measured intermetallics also finds, with a wide scatter. That changes its energy above the hull only where elemental Sn is a competing phase."], "values": {"formation_energy_eV_per_atom": -0.781, "energy_above_hull_meV_per_atom": 32, "cohesive_energy_eV_per_atom": 4.62, "band_gap_eV": 0.0, "states_at_fermi_level_per_eV_per_atom": 0.45, "unenhanced_sommerfeld_coefficient_mJ_per_K2_per_mol_of_atoms": 1.07, "density_g_per_cm3": 10.58, "volume_Å3_per_atom": 23.87, "magnetic_order": "none", "formation_energy_with_spin_orbit_eV_per_atom": -0.734, "band_gap_with_spin_orbit_eV": 0.0, "states_at_fermi_level_with_spin_orbit_per_eV_per_atom": 0.45, "dimensions_of_bonding": 3, "is_polar": false, "nearest_neighbours_Å": {"Pt–Sn": 2.63, "Pt–Bi": 2.76, "Sr–Pt": 3.48}, "neighbours": {"Sr": "8 Pt (4 at 3.48 and 4 at 3.62 Å), 7 Sn (4 at 3.60, 2 at 3.63 and 1 at 3.78 Å) and 2 Bi at 3.63 Å", "Pt1 and Pt2": "4 Sn at 2.68 Å, 4 Pt at 3.36 Å and 4 Sr at 3.48 Å", "Pt3": "3 Sn (1 at 2.63 and 2 at 2.76 Å), 2 Bi at 2.76 Å and 4 Sr at 3.62 Å", "Sn1": "4 Pt at 2.76 Å, 4 Bi at 3.36 Å and 4 Sr at 3.63 Å [distorted cuboctahedron]", "Sn2": "5 Pt (1 at 2.63 and 4 at 2.68 Å) and 5 Sr (4 at 3.60 and 1 at 3.78 Å)", "Bi": "4 Pt at 2.76 Å, 4 Sn at 3.36 Å and 4 Sr at 3.63 Å [distorted cuboctahedron]"}, "lowest_mixture_of_other_formulas": [{"formula": "SrPt2Sn2", "space_group": "P2_1/m", "share_of_atoms": 0.5, "formation_energy_eV_per_atom": -0.862, "structure_is_from": "OQMD"}, {"formula": "SrPtBi", "space_group": "Pnma", "share_of_atoms": 0.3, "formation_energy_eV_per_atom": -0.87, "structure_is_from": "Alexandria"}, {"formula": "PtSn", "space_group": "P6_3/mmc", "share_of_atoms": 0.2, "formation_energy_eV_per_atom": -0.607, "structure_is_from": "the Materials Project"}], "energy_above_that_mixture_meV_per_atom": 32}, "structure": {"cell": {"a": 4.756, "c": 10.554}, "sites": [["Sr", "2g", 0, 0.5, 0.2404], ["Pt", "1a", 0, 0, 0], ["Pt", "1b", 0.5, 0.5, 0], ["Pt", "2g", 0, 0.5, 0.633], ["Sn", "1c", 0.5, 0.5, 0.5], ["Sn", "2g", 0, 0.5, 0.8825], ["Bi", "1d", 0, 0, 0.5]], "relaxed_in": "r²SCAN", "before_relaxation": {"source": "a calculated one from the Alexandria database", "space_group": "P-4m2", "cell": {"a": 4.757, "c": 10.795}, "sites": [["Sr", "2g", 0, 0.5, 0.238], ["Pt", "1a", 0, 0, 0], ["Pt", "1b", 0.5, 0.5, 0], ["Pt", "2g", 0, 0.5, 0.6358], ["Sn", "1c", 0.5, 0.5, 0.5], ["Sn", "2g", 0, 0.5, 0.8814], ["Bi", "1d", 0, 0, 0.5]]}}, "notes_on_the_results": {"notes": ["No lower state came from starting with parallel spins."]}, "run_times": {"relaxation_and_ground_state": ["The learned potential PET-MAD, first guess at the structure, which DFT may not use (10 atoms): 16 s on 4 vCPUs (AMD EPYC).", "r²SCAN single point, 5 runs (10 atoms): from 14 s (128 k-points, light settings) to 29 s (384 k-points) on 4 vCPUs (AMD EPYC), summing to 1.9 min.", "r²SCAN relaxation (10 atoms, 192 k-points, 5 steps): 7 s on 16 vCPUs (AMD EPYC).", "r²SCAN single point with band energies (10 atoms, 192 k-points, bands at 121 k-points): 20 s on 16 vCPUs (AMD EPYC).", "r²SCAN single point with density of states (10 atoms, 72 k-points, 576-point k-mesh for the density of states): 28 s on 4 vCPUs (AMD EPYC).", "r²SCAN+SOC single point with density of states (10 atoms, 72 k-points, 576-point k-mesh for the density of states): 33 s on 16 vCPUs (AMD EPYC).", "Together these used 26 vCPU-minutes."]}}